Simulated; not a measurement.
{"formula": "Fe2GeSi", "space_group": "P4/mmm", "property": "plasma frequency and Fermi velocity", "method": {"name": "r²SCAN", "program": "The DFT code and BoltzTraP2 26.3.1", "known_error": "In our tests on 28 metals, its plasma frequencies missed the measured ones by 13% in the median and were mostly too high, most of all in the magnets Fe and FeSn, at 1.7 and 2.6 times the measured."}, "notes": ["BoltzTraP2 interpolated the bands from 7140 irreducible k-points. The sums over the Fermi surface are at 300 K, without spin–orbit coupling. The plasma frequency is Drude's, unscreened. All electrons are taken to have one mean free path λ, which isn't calculated. Correlations that make electrons heavier are left out.", "The remaining notes are on the crystal's structure and ground state.", "r²SCAN puts the magnetic metals Cr, Fe and Co too low in energy beside many of their compounds, so one that has been made can seem unstable, most of all where that element is among its competing phases."], "values": {"plasma_frequency_eV": 3.75, "rms_fermi_velocity_1e5_m_per_s": 7.48, "resistivity_times_mean_free_path_1e-16_ohm_m2": 27.6, "lowest_plasma_frequency_eV": 3.68, "highest_plasma_frequency_eV": 3.79, "resistivity_times_mean_free_path_along_best_axis_1e-16_ohm_m2": 27.3, "resistivity_times_mean_free_path_along_worst_axis_1e-16_ohm_m2": 28.4}, "structure": {"cell": {"a": 2.789, "c": 5.61}, "sites": [["Fe", "2g", 0, 0, 0.2593], ["Ge", "1c", 0.5, 0.5, 0], ["Si", "1d", 0.5, 0.5, 0.5]], "relaxed_in": "r²SCAN", "starting_structure": "a calculated one from the Alexandria database"}, "ground_state": {"method": "r²SCAN", "program": "dft", "energy_above_hull_meV_per_atom": 231, "magnetic_order": "none"}, "notes_on_the_results": {"notes": ["The plasma frequency is 3.79 eV in the ab plane and 3.68 along c, with a root mean square of 3.75. On their own k-mesh, these sums have 0.10 states per eV and atom at the Fermi level.", "The resistivity times λ is 27.3 × 10⁻¹⁶ Ω m² in the ab plane and 28.4 along c, with a harmonic mean of 27.6."]}, "run_times": {"this_property": ["r²SCAN single point with band energies, 7 runs (4 atoms, 968 k-points): from 8 s (bands at 320 k-points) to 14 s (bands at 1,014 k-points) on 4 vCPUs (AMD EPYC), summing to 71 s.", "r²SCAN single point with band energies, 4 runs (4 atoms, 968 k-points): from 9 s to 12 s (both of those: bands at 2,380 k-points) on 16 vCPUs (AMD EPYC), summing to 42 s.", "BoltzTraP2, band interpolation and Boltzmann transport, 4 runs (4 atoms, 5 bands): from 9 s (165 irreducible k-points) to 53 s (2,601 irreducible k-points) on 4 vCPUs, summing to 96 s.", "BoltzTraP2, band interpolation and Boltzmann transport (4 atoms, 5 bands, 7,140 irreducible k-points): 4.0 min on 32 vCPUs (AMD EPYC).", "Together these used 2.5 vCPU-hours."]}}